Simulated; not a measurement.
{"formula": "MgZrMo3O12", "space_group": "Pna2_1", "property": "electric field gradients and quadrupole couplings", "method": {"name": "r²SCAN", "program": "dft", "known_error": "In our tests on 74 crystals, 83 quadrupole couplings of various elements lay typically 10% from the measured ones, and within 25% four times in five, though small ones can be far off."}, "notes": ["The gradients are for atoms at rest. Vzz is the tensor's principal value of largest size. A coupling is the size of eQVzz/h, for the isotope's tabulated quadrupole moment Q (Stone, IAEA, INDC(NDS)-0833, 2021). A site's number counts its element's sites in the structure's order.", "The remaining notes are on the crystal's structure and ground state.", "In a wide-gap oxide of Ti, V, Nb, Ta, Mo or W, the gap in r²SCAN is typically 0 to 15% below the measured edge of absorption, by our tests."], "caution": "Some of these results are doubtful; see the notes after them.", "values": {"sites": {"Mg": {"Vzz_1e21_V_per_m2": 0.147, "asymmetry": 0.79, "Vzz_axis": "at 40° to its shortest bond (to O)", "isotope": "25Mg", "quadrupole_coupling_size_MHz": 0.708, "highest_NQR_line_MHz": 0.194}, "Zr": {"Vzz_1e21_V_per_m2": 1.48, "asymmetry": 0.43, "isotope": "91Zr", "quadrupole_coupling_size_MHz": 6.32, "highest_NQR_line_MHz": 1.83}, "Mo1": {"Vzz_1e21_V_per_m2": 1.67, "asymmetry": 0.43, "isotope": "95Mo", "quadrupole_coupling_size_MHz": 0.887, "highest_NQR_line_MHz": 0.257}, "Mo2": {"Vzz_1e21_V_per_m2": -1.36, "asymmetry": 0.98, "isotope": "95Mo", "quadrupole_coupling_size_MHz": 0.722, "highest_NQR_line_MHz": 0.191}, "Mo3": {"Vzz_1e21_V_per_m2": 1.78, "asymmetry": 0.54, "isotope": "95Mo", "quadrupole_coupling_size_MHz": 0.949, "highest_NQR_line_MHz": 0.271}, "O1": {"Vzz_1e21_V_per_m2": -2.02, "asymmetry": 0.93, "isotope": "17O", "quadrupole_coupling_size_MHz": 1.25, "highest_NQR_line_MHz": 0.335}, "O2": {"Vzz_1e21_V_per_m2": 3.26, "asymmetry": 0.46, "isotope": "17O", "quadrupole_coupling_size_MHz": 2.02, "highest_NQR_line_MHz": 0.582}, "O3": {"Vzz_1e21_V_per_m2": -2.38, "asymmetry": 0.6, "isotope": "17O", "quadrupole_coupling_size_MHz": 1.47, "highest_NQR_line_MHz": 0.416}, "O4": {"Vzz_1e21_V_per_m2": 3.25, "asymmetry": 0.52, "isotope": "17O", "quadrupole_coupling_size_MHz": 2.01, "highest_NQR_line_MHz": 0.577}, "O5": {"Vzz_1e21_V_per_m2": 3.32, "asymmetry": 0.5, "isotope": "17O", "quadrupole_coupling_size_MHz": 2.05, "highest_NQR_line_MHz": 0.59}, "O6": {"Vzz_1e21_V_per_m2": -2.23, "asymmetry": 0.76, "isotope": "17O", "quadrupole_coupling_size_MHz": 1.38, "highest_NQR_line_MHz": 0.38}, "O7": {"Vzz_1e21_V_per_m2": -2.11, "asymmetry": 0.92, "isotope": "17O", "quadrupole_coupling_size_MHz": 1.31, "highest_NQR_line_MHz": 0.35}, "O8": {"Vzz_1e21_V_per_m2": 3.38, "asymmetry": 0.34, "isotope": "17O", "quadrupole_coupling_size_MHz": 2.09, "highest_NQR_line_MHz": 0.615}, "O9": {"Vzz_1e21_V_per_m2": 3.09, "asymmetry": 0.66, "isotope": "17O", "quadrupole_coupling_size_MHz": 1.91, "highest_NQR_line_MHz": 0.536}, "O10": {"Vzz_1e21_V_per_m2": -2.19, "asymmetry": 0.72, "isotope": "17O", "quadrupole_coupling_size_MHz": 1.35, "highest_NQR_line_MHz": 0.375}, "O11": {"Vzz_1e21_V_per_m2": -2.29, "asymmetry": 0.66, "isotope": "17O", "quadrupole_coupling_size_MHz": 1.41, "highest_NQR_line_MHz": 0.396}, "O12": {"Vzz_1e21_V_per_m2": 3.0, "asymmetry": 0.29, "isotope": "17O", "quadrupole_coupling_size_MHz": 1.86, "highest_NQR_line_MHz": 0.548}}}, "structure": {"cell": {"a": 9.634, "b": 9.546, "c": 13.238}, "sites": [["Mg", "4a", 0.0351, 0, -0.0019], ["Zr", "4a", 0.0335, 0.4983, 0.26], ["Mo", "4a", 0.1115, 0.1362, 0.7329], ["Mo", "4a", 0.1285, 0.6574, 0.5224], ["Mo", "4a", 0.2483, 0.2253, 0.388], ["O", "4a", -0.0032, 0.939, 0.144], ["O", "4a", 0.0258, 0.582, 0.6229], ["O", "4a", 0.0726, 0.066, 0.8502], ["O", "4a", 0.0835, 0.3226, 0.7357], ["O", "4a", 0.0812, 0.5804, 0.4042], ["O", "4a", 0.1019, 0.8364, 0.5172], ["O", "4a", 0.1234, 0.1269, 0.4494], ["O", "4a", 0.1254, 0.6119, 0.8304], ["O", "4a", 0.1667, 0.3299, 0.2924], ["O", "4a", 0.1736, 0.8358, 0.9751], ["O", "4a", 0.1967, 0.1276, 0.0442], ["O", "4a", 0.2098, 0.5997, 0.2037]], "relaxed_in": "r²SCAN", "starting_structure": "a measured one from the Crystallography Open Database"}, "ground_state": {"method": "r²SCAN", "program": "dft", "energy_above_hull_meV_per_atom": 0, "magnetic_order": "none"}, "notes_on_the_results": {"notes": ["Where the asymmetry is near 1, Vzz's sign and axis say little."]}, "run_times": {"this_property": ["r²SCAN single point with electric field gradients (68 atoms, 36 k-points): 72 s on 16 vCPUs (AMD EPYC)."]}}